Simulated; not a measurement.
{"formula": "BaSrGeS4", "space_group": "P2_1/m", "property": "large polarons", "method": {"name": "r²SCAN+rVV10, by Fröhlich's model and Feynman's solution of it, from the band masses, the Born charges and the vibrations at Γ, with the response to a field in r²SCAN", "program": "dft", "known_error": "In our tests on six simple semiconductors and halides, the electrons' coupling lay within 20% of the value that follows from measurements in five (listed by Devreese, arXiv:cond-mat/0004497) and was half of it in CuCl (whose measured phonon we took from memory), and holes, edges of d or f bands and compounds of Pb, Bi or Po weren't tested."}, "notes": ["The remaining notes are on the crystal's structure and ground state.", "The gap in r²SCAN+rVV10 is typically 20 to 30% too narrow, by our tests."], "caution": "Some of these results are doubtful; see the notes after them.", "structure": {"cell": {"a": 6.724, "b": 6.733, "c": 8.546, "beta": 108.42}, "sites": [["Ba", "2e", 0.2244, 0.25, 0.4287], ["Sr", "2e", 0.2756, 0.25, 0.9479], ["Ge", "2e", 0.7166, 0.25, 0.8045], ["S", "2e", 0.898, 0.25, 0.0686], ["S", "2e", 0.9101, 0.25, 0.6371], ["S", "4f", 0.4998, 0.0051, 0.2503]], "relaxed_in": "r²SCAN+rVV10", "starting_structure": "a calculated one from the Alexandria database"}, "values": {"electron_frohlich_coupling": null, "electron_polaron_binding_meV": null, "electron_polaron_mass_m_e": null, "hole_frohlich_coupling": null, "hole_polaron_binding_meV": null, "hole_polaron_mass_m_e": null, "mean_longitudinal_polar_phonon_meV": null}, "ground_state": {"method": "r²SCAN+rVV10", "program": "dft", "energy_above_hull_meV_per_atom": 0, "magnetic_order": "none"}, "notes_on_the_results": {"notes": ["A vibration at Γ is imaginary, at 29i cm⁻¹, so the crystal would distort. That vibration's kinetic energy is 67% S and 28% Sr. The model can't be solved with that vibration. ε∞, which doesn't depend on the vibrations, is 4.63."]}, "run_times": {"this_property": ["r²SCAN+rVV10 finite-difference Γ-point phonons with their ground state (14 atoms, 48 k-points): 1.7 min on 16 vCPUs (AMD EPYC).", "r²SCAN DFPT permittivity and Born charges with their ground state (14 atoms, 48 k-points, further k-points of its own for the field's response): 23 s on 16 vCPUs (AMD EPYC).", "r²SCAN+rVV10 single point with band energies, 2 runs (14 atoms, 24 k-points, bands at 105 k-points): 12 to 17 s each on 16 vCPUs (AMD EPYC).", "r²SCAN+rVV10 single point with band energies, 4 runs (14 atoms, 24 k-points): from 11 s (bands at 5 k-points) to 14 s (bands at 10 k-points) on 4 vCPUs (AMD EPYC), summing to 50 s.", "Together these used 44 vCPU-minutes."]}}